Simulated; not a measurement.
{"material": "Ca(111) on B-ended NbB₂(0001) (aluminium diboride structure)", "family": "metal films on borides", "design": {"metal": "Ca(111)", "substrate": "NbB2(0001):B"}, "interface": "Ca(111) on B-ended NbB₂(0001) (aluminium diboride structure)", "metal_structure": "fcc", "model": "A clean film on a clean face, at 0 K. It is strained to a common cell with at least six of its atoms to a layer, and never to a smaller one or a multiple of that, even where the two lattices match, so it usually meets the face at many different sites. The work of adhesion is the work to part them, or twice the metal's surface energy if that is less. The contact angle follows from it by the Young–Dupré equation.", "method": "r²SCAN+rVV10 with PAW at 450 eV, in the DFT code. The learned potential PET-MAD searched for the face's reconstruction and the film's placing, and DFT relaxed the lowest that it found, with the ceramic's lower half held and the film's outer layers rigid. There is no dipole correction. Each material's crystal and surface energy, and an insulator's band edges, were calculated once beforehand, and aren't among this design's timed runs.", "check_against_measurements": {"summary": "The work of adhesion was compared with published wetting, mostly read at second hand (Samsonov 1973, Passerone 2006 and 2007, and others). Nearly all is of liquid drops, whose works were divided by 0.78, the median ratio of the liquids' measured tensions to the calculated surface energies. On 18 pairs, changes were 1.21 J/m² off, against 1.36 for predicting none. All 18 were calculated to wet fully, though 13 were measured at over 90°, perhaps on oxidised faces. Each value is then twice the metal's surface energy, whatever the substrate. With one disputed pair, Cu on TiB₂, the method is no better than predicting no change. The height is unchecked. Those pairs are all on TiB₂, ZrB₂ and HfB₂, so the other borides are unchecked, as are films of Sb, Bi and compounds.", "properties": {"work of adhesion": {"bar": "missed, with an error in a change of 1.21 J/m² where at most 0.45 was allowed, and 55% of signs right where 80% were needed", "least_change_taken_as_resolved": "1.3 J/m²"}}}, "known_limit": "The work to part is the strained film's, while the metal's surface energy is the unstrained one. The contact angle, the cap on the work of adhesion and any interface energy therefore mix the two, and may be biased where the strain changes the film's area by over 5%, as it does in this cell. The size of that bias wasn't calculated.", "caution": "Some of these results are doubtful; see the notes after them.", "work_of_adhesion_J_per_m2": 1.12, "work_to_part_J_per_m2": 3.15, "work_to_part_before_sides_relax_J_per_m2": 3.52, "work_to_part_by_PET_MAD_J_per_m2": 2.67, "given_back_as_sides_relax_J_per_m2": {"film": 0.29, "ceramic": 0.07}, "contact_angle_degrees": 0, "metal_surface_energy_J_per_m2": 0.56, "ceramic_surface_energy_mean_of_both_faces_J_per_m2": 3.32, "first_layer_above_highest_ceramic_atom_angstrom": 1.99, "first_layer_to_nearest_ceramic_atom": {"Ca–B": {"least_angstrom": 2.56, "mean_angstrom": 2.59, "film_atoms": 7, "film_atoms_near_the_least": 7, "near_means_within_angstrom": 0.35}, "Ca–Nb": {"least_angstrom": 3.76, "mean_angstrom": 3.79, "film_atoms": 7, "film_atoms_near_the_least": 7, "near_means_within_angstrom": 0.35}}, "in_the_top_angstrom_of_a_cell_of_the_bare_face": "2 B", "area_angstrom2": 99.9, "film_principal_strains": [0.0345, 0.0345], "angle_as_laid_between_film_shortest_in_plane_bond_and_face_shortest_repeat_degrees": 10.9, "k_mesh": [3, 3, 1], "structure_relaxed_by_PET_MAD": {"cell_angstrom": [[-9.299, 5.369, 0.0], [-9.299, -5.369, 0.0], [0.0, 0.0, 31.033]], "elements": ["B", "B", "B", "B", "B", "B", "B", "B", "B", "B", "B", "B", "B", "B", "B", "B", "B", "B", "B", "B", "B", "B", "B", "B", "Nb", "Nb", "Nb", "Nb", "Nb", "Nb", "Nb", "Nb", "Nb", "Nb", "Nb", "Nb", "B", "B", "B", "B", "B", "B", "B", "B", "B", "B", "B", "B", "B", "B", "B", "B", "B", "B", "B", "B", "B", "B", "B", "B", "Nb", "Nb", "Nb", "Nb", "Nb", "Nb", "Nb", "Nb", "Nb", "Nb", "Nb", "Nb", "B", "B", "B", "B", "B", "B", "B", "B", "B", "B", "B", "B", "B", "B", "B", "B", "B", "B", "B", "B", "B", "B", "B", "B", "Nb", "Nb", "Nb", "Nb", "Nb", "Nb", "Nb", "Nb", "Nb", "Nb", "Nb", "Nb", "Ca", "Ca", "Ca", "Ca", "Ca", "Ca", "Ca", "Ca", "Ca", "Ca", "Ca", "Ca", "Ca", "Ca", "Ca", "Ca", "Ca", "Ca", "Ca", "Ca", "Ca", "Ca", "Ca", "Ca", "Ca", "Ca", "Ca", "Ca"], "positions_angstrom": [[-15.528, -1.805, 13.702], [-12.399, -1.823, 13.811], [-10.815, 0.913, 13.811], [-10.841, -4.494, 13.615], [-9.266, -1.806, 13.701], [-7.725, 0.901, 13.611], [-7.769, -4.466, 13.614], [-6.213, -1.772, 13.612], [-4.655, 0.875, 13.613], [-13.976, 0.916, 13.81], [-3.097, -1.752, 13.701], [-9.281, 3.596, 13.614], [-13.977, -0.909, 13.809], [-10.817, -0.911, 13.809], [-9.264, 1.808, 13.697], [-9.284, -3.593, 13.618], [-7.726, -0.898, 13.609], [-6.213, 1.775, 13.612], [-6.228, -3.556, 13.698], [-4.655, -0.871, 13.61], [-12.401, -3.614, 13.698], [-12.396, 1.828, 13.809], [-1.542, -0.873, 13.62], [-17.066, -0.897, 13.62], [-15.486, 0.001, 12.015], [-12.398, 0.001, 12.09], [-10.853, 2.675, 12.016], [-10.855, -2.675, 12.016], [-9.31, -0.0, 12.015], [-7.748, 2.686, 11.967], [-7.749, -2.684, 11.967], [-6.199, 0.0, 11.95], [-13.942, -2.674, 12.015], [-4.642, -2.693, 12.015], [-3.099, -0.0, 11.968], [-9.298, -5.369, 11.955], [-6.192, 3.585, 10.333], [-12.399, -1.779, 10.353], [-10.858, 0.89, 10.353], [-1.552, 0.902, 10.322], [-9.308, -1.785, 10.333], [-7.757, 0.894, 10.321], [-7.743, -4.475, 10.322], [-6.195, -1.794, 10.321], [-4.648, 0.903, 10.321], [-13.941, 0.891, 10.353], [-3.1, -1.798, 10.333], [-9.304, 3.575, 10.322], [-13.941, -0.89, 10.352], [-10.858, -0.89, 10.352], [-9.307, 1.785, 10.333], [-9.305, -3.574, 10.322], [-7.757, -0.893, 10.321], [-6.195, 1.795, 10.32], [-6.192, -3.584, 10.333], [-4.648, -0.902, 10.321], [-3.1, 1.799, 10.333], [-12.399, 1.78, 10.352], [-1.552, -0.902, 10.322], [-7.742, 4.476, 10.321], [-15.499, 0.0, 8.665], [-12.399, 0.0, 8.665], [-10.849, 2.684, 8.665], [-10.849, -2.684, 8.665], [-9.299, -0.0, 8.665], [-7.749, 2.684, 8.665], [-7.749, -2.684, 8.665], [-6.199, 0.0, 8.665], [-4.65, 2.684, 8.665], [-4.65, -2.684, 8.665], [-3.1, 0.0, 8.665], [0.0, 0.0, 8.665], [-6.2, 3.579, 6.991], [-12.399, -1.79, 6.991], [-10.85, 0.895, 6.991], [-1.55, 0.895, 6.991], [-9.3, -1.79, 6.991], [-7.75, 0.895, 6.991], [-7.75, -4.474, 6.991], [-6.2, -1.79, 6.991], [-4.65, 0.895, 6.991], [-13.949, 0.895, 6.991], [-3.1, -1.79, 6.991], [-9.3, 3.579, 6.991], [-13.948, -0.894, 6.991], [-10.848, -0.894, 6.991], [-9.298, 1.79, 6.991], [-9.298, -3.579, 6.991], [-7.749, -0.894, 6.991], [-6.199, 1.79, 6.991], [-6.199, -3.579, 6.991], [-4.649, -0.894, 6.991], [-12.398, -3.579, 6.991], [-12.398, 1.79, 6.991], [-1.549, -0.894, 6.991], [-17.048, -0.894, 6.991], [-15.498, 0.0, 5.5], [-12.399, 0.0, 5.5], [-10.849, 2.685, 5.5], [-10.849, -2.684, 5.5], [-9.299, 0.0, 5.5], [-7.749, 2.685, 5.5], [-7.749, -2.684, 5.5], [-6.199, 0.0, 5.5], [-13.949, -2.684, 5.5], [-4.65, -2.684, 5.5], [-3.1, 0.0, 5.5], [-9.299, -5.369, 5.5], [-27.402, -0.006, 15.718], [-23.484, -2.24, 15.721], [-29.196, 3.058, 15.711], [-23.505, 2.267, 15.722], [-29.249, -3.074, 15.707], [-34.533, 0.038, 15.709], [-30.995, 0.007, 15.799], [-28.799, 0.8, 19.193], [-24.763, 0.038, 19.096], [-20.842, -0.642, 19.084], [-26.149, 3.756, 19.091], [-31.386, -2.222, 19.191], [-27.298, -3.028, 19.082], [-32.707, 1.525, 19.192], [-30.506, 2.336, 22.33], [-26.521, 1.569, 22.33], [-22.536, 0.802, 22.33], [-18.55, 0.035, 22.33], [-33.163, -0.732, 22.33], [-29.178, -1.499, 22.33], [-25.192, -2.266, 22.33], [-26.964, -0.732, 25.533], [-22.978, -1.499, 25.533], [-28.292, 3.103, 25.533], [-24.307, 2.336, 25.533], [-29.62, -3.8, 25.533], [-34.934, 0.802, 25.533], [-30.949, 0.035, 25.533]]}, "structure_relaxed_by_DFT": {"cell_angstrom": [[-9.299, 5.369, 0.0], [-9.299, -5.369, 0.0], [0.0, 0.0, 31.033]], "elements": ["B", "B", "B", "B", "B", "B", "B", "B", "B", "B", "B", "B", "B", "B", "B", "B", "B", "B", "B", "B", "B", "B", "B", "B", "Nb", "Nb", "Nb", "Nb", "Nb", "Nb", "Nb", "Nb", "Nb", "Nb", "Nb", "Nb", "B", "B", "B", "B", "B", "B", "B", "B", "B", "B", "B", "B", "B", "B", "B", "B", "B", "B", "B", "B", "B", "B", "B", "B", "Nb", "Nb", "Nb", "Nb", "Nb", "Nb", "Nb", "Nb", "Nb", "Nb", "Nb", "Nb", "B", "B", "B", "B", "B", "B", "B", "B", "B", "B", "B", "B", "B", "B", "B", "B", "B", "B", "B", "B", "B", "B", "B", "B", "Nb", "Nb", "Nb", "Nb", "Nb", "Nb", "Nb", "Nb", "Nb", "Nb", "Nb", "Nb", "Ca", "Ca", "Ca", "Ca", "Ca", "Ca", "Ca", "Ca", "Ca", "Ca", "Ca", "Ca", "Ca", "Ca", "Ca", "Ca", "Ca", "Ca", "Ca", "Ca", "Ca", "Ca", "Ca", "Ca", "Ca", "Ca", "Ca", "Ca"], "positions_angstrom": [[-15.532, -1.806, 13.678], [-12.401, -1.824, 13.772], [-10.816, 0.912, 13.772], [-10.843, -4.494, 13.598], [-9.267, -1.809, 13.678], [-7.727, 0.899, 13.597], [-7.77, -4.467, 13.598], [-6.213, -1.772, 13.597], [-4.657, 0.875, 13.598], [-13.978, 0.916, 13.772], [-3.097, -1.751, 13.678], [-9.283, 3.596, 13.597], [-13.98, -0.909, 13.77], [-10.818, -0.913, 13.77], [-9.263, 1.806, 13.674], [-9.285, -3.594, 13.606], [-7.727, -0.9, 13.592], [-6.215, 1.774, 13.594], [-6.229, -3.555, 13.674], [-4.655, -0.872, 13.591], [-12.403, -3.616, 13.674], [-12.396, 1.827, 13.77], [-1.543, -0.874, 13.606], [-17.069, -0.898, 13.607], [-15.492, 0.002, 11.993], [-12.398, 0.0, 12.049], [-10.85, 2.679, 11.992], [-10.852, -2.679, 11.993], [-9.305, -0.0, 11.991], [-7.749, 2.685, 11.949], [-7.75, -2.684, 11.948], [-6.199, 0.001, 11.934], [-13.946, -2.678, 11.991], [-4.645, -2.689, 11.991], [-3.099, 0.0, 11.949], [-9.299, -5.368, 11.939], [-6.191, 3.585, 10.334], [-12.399, -1.778, 10.352], [-10.859, 0.89, 10.352], [-1.552, 0.901, 10.324], [-9.308, -1.785, 10.334], [-7.756, 0.894, 10.324], [-7.743, -4.475, 10.324], [-6.195, -1.795, 10.324], [-4.647, 0.901, 10.324], [-13.939, 0.889, 10.352], [-3.099, -1.799, 10.334], [-9.303, 3.575, 10.324], [-13.939, -0.888, 10.351], [-10.859, -0.889, 10.351], [-9.307, 1.785, 10.334], [-9.303, -3.574, 10.324], [-7.756, -0.894, 10.323], [-6.195, 1.796, 10.323], [-6.191, -3.584, 10.334], [-4.647, -0.901, 10.323], [-3.099, 1.8, 10.334], [-12.398, 1.778, 10.351], [-1.552, -0.901, 10.325], [-7.743, 4.476, 10.325], [-15.499, 0.0, 8.665], [-12.399, 0.0, 8.665], [-10.849, 2.684, 8.665], [-10.849, -2.684, 8.665], [-9.299, 0.0, 8.665], [-7.749, 2.684, 8.665], [-7.749, -2.684, 8.665], [-6.199, 0.0, 8.665], [-4.65, 2.684, 8.665], [-4.65, -2.684, 8.665], [-3.1, 0.0, 8.665], [0.0, 0.0, 8.665], [-6.2, 3.579, 6.991], [-12.399, -1.79, 6.991], [-10.85, 0.895, 6.991], [-1.55, 0.895, 6.991], [-9.3, -1.79, 6.991], [-7.75, 0.895, 6.991], [-7.75, -4.474, 6.991], [-6.2, -1.79, 6.991], [-4.65, 0.895, 6.991], [-13.949, 0.895, 6.991], [-3.1, -1.79, 6.991], [-9.3, 3.579, 6.991], [-13.948, -0.894, 6.991], [-10.848, -0.894, 6.991], [-9.298, 1.79, 6.991], [-9.298, -3.579, 6.991], [-7.749, -0.894, 6.991], [-6.199, 1.79, 6.991], [-6.199, -3.579, 6.991], [-4.649, -0.894, 6.991], [-12.398, -3.579, 6.991], [-12.398, 1.79, 6.991], [-1.549, -0.894, 6.991], [-17.048, -0.894, 6.991], [-15.498, 0.0, 5.5], [-12.399, 0.0, 5.5], [-10.849, 2.685, 5.5], [-10.849, -2.684, 5.5], [-9.299, 0.0, 5.5], [-7.749, 2.685, 5.5], [-7.749, -2.684, 5.5], [-6.199, 0.0, 5.5], [-13.949, -2.684, 5.5], [-4.65, -2.684, 5.5], [-3.1, 0.0, 5.5], [-9.299, -5.369, 5.5], [-27.362, -0.029, 15.767], [-23.485, -2.206, 15.764], [-29.169, 3.073, 15.751], [-23.535, 2.247, 15.766], [-29.248, -3.111, 15.75], [-34.562, 0.05, 15.748], [-30.993, 0.004, 15.805], [-28.816, 0.809, 19.176], [-24.764, 0.028, 19.129], [-20.846, -0.655, 19.108], [-26.127, 3.761, 19.11], [-31.364, -2.226, 19.173], [-27.313, -3.016, 19.098], [-32.713, 1.498, 19.175], [-30.511, 2.334, 22.315], [-26.526, 1.567, 22.315], [-22.54, 0.8, 22.315], [-18.555, 0.033, 22.315], [-33.168, -0.734, 22.315], [-29.182, -1.501, 22.315], [-25.197, -2.268, 22.315], [-26.968, -0.734, 25.519], [-22.983, -1.501, 25.519], [-28.297, 3.101, 25.519], [-24.311, 2.334, 25.519], [-29.625, -3.802, 25.519], [-34.939, 0.8, 25.519], [-30.954, 0.033, 25.519]]}, "work_of_adhesion_is_capped": "The calculated work to part is larger than the metal's own work of cohesion, so the work of adhesion is the latter. The work to part is the interface's, and a margin of under about 0.1 J/m² doesn't settle which would break first.", "notes_on_the_results": {"warnings": ["The first layer's atoms have moved sideways against one another by 0.8 Å in rms, so that layer has turned or rearranged under the rest of the film, and the results are for that structure. In PET-MAD this placing takes 2.67 J/m² to part, against a median of 2.66 for all 16."]}, "run_times": ["search of a film's placings with PET-MAD (136 atoms): 91 s on 16 vCPUs (AMD EPYC).", "r²SCAN+rVV10 relaxation of a slab, 5 runs (28 to 136 atoms): 19 to 380 s each on 16 vCPUs (AMD EPYC, Intel Xeon)."]}